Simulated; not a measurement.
{"series": "Core levels after adsorption of compounds of Ta on bare Rh(111)", "what_changes": "the ligands", "about": "These values are gathered from the members' own records, and the series may have further members that aren't given here. A pair of members is compared in the methods that have both. The methods disagree on it if two put it in opposite orders, each by more than any stated margin, and it's otherwise too close to tell if one is within that margin. Signs are counted likewise. A percentage is null where the mean size is within the margin. Agreement between methods doesn't show that they're right.", "quantities": [{"quantity": "Ta 4f7/2 binding energy from the Fermi level, in eV", "methods_and_checks": ["Plane-wave PAW DFT in VASP 6.6.1, as the difference of total energies with and without a core hole, corrected on a surface for the hole's periodic images. Each functional takes the same structure, which r²SCAN+rVV10 in our DFT code relaxed, mostly from a learned potential's proposal. Each element's binding energies are tied to one measured line, so the functionals' agreement on their size shows little, and it's their changes between members that test them. The runs have a frozen core, and on our test molecules r²SCAN's 2p shifts of Al, Si, P and S were on average 6 to 7% larger than all-electron PySCF's, by up to 0.6 eV, and some metals' were off by as large a share or more. A small shift whose initial- and final-state parts nearly cancel can be off by a larger one. A member with unlike atoms of an element gives the sort that its note names. Unless the quantity names an element, that atom can be of another element from one member to the next, as the one that binds comes first. Outside metals each face has its own zero, its vacuum level, so a change of binding energy between faces includes that of their potentials, and spectra wouldn't show it as it stands. Members can differ in their site and coverage, and their own records have the known errors."], "members": [{"member": "TaF5", "note": "4f7/2 of Ta in TaF5, bonded to 5 F, and to Rh of the surface; its sort is unchecked against measurements", "r²SCAN": 26.09, "RPBE": 25.74, "PBEsol": 25.6}, {"member": "TaCl5", "note": "4f7/2 of Ta in TaCl5, bonded to 5 Cl, and to 3 Rh of the surface; its sort is unchecked against measurements", "r²SCAN": 24.35, "RPBE": 24.11, "PBEsol": 24.04}, {"member": "Ta(NMe2)5", "note": "4f7/2 of Ta in Ta(NMe2)5, bonded to 5 N, and to 2 Rh of the surface; its sort is unchecked against measurements", "r²SCAN": 24.44, "RPBE": 24.16, "PBEsol": 24.04}], "agreement": {"margin": 0.1, "all methods": {"on_each_member's_sign": {"agree": 3, "disagree": 0}, "on_each_pair's_order": {"agree": 2, "disagree": 0, "too_close_to_tell": 1}}, "RPBE against r²SCAN": {"on_each_member's_sign": {"agree": 3, "disagree": 0}, "on_each_pair's_order": {"agree": 2, "disagree": 0, "too_close_to_tell": 1}, "mean_difference": -0.29, "mean_absolute_difference_as_percent_of_the_mean_size": 1.2, "mean_absolute_difference_in_changes_between_members_as_percent_of_their_mean_size": 6.3}, "PBEsol against r²SCAN": {"on_each_member's_sign": {"agree": 3, "disagree": 0}, "on_each_pair's_order": {"agree": 2, "disagree": 0, "too_close_to_tell": 1}, "mean_difference": -0.4, "mean_absolute_difference_as_percent_of_the_mean_size": 1.6, "mean_absolute_difference_in_changes_between_members_as_percent_of_their_mean_size": 10.3}}}, {"quantity": "shift of the named atom's line from the free molecule's, in eV", "methods_and_checks": ["Plane-wave PAW DFT in VASP 6.6.1, as the difference of total energies with and without a core hole, corrected on a surface for the hole's periodic images. Each functional takes the same structure, which r²SCAN+rVV10 in our DFT code relaxed, mostly from a learned potential's proposal. Each element's binding energies are tied to one measured line, so the functionals' agreement on their size shows little, and it's their changes between members that test them. The runs have a frozen core, and on our test molecules r²SCAN's 2p shifts of Al, Si, P and S were on average 6 to 7% larger than all-electron PySCF's, by up to 0.6 eV, and some metals' were off by as large a share or more. A small shift whose initial- and final-state parts nearly cancel can be off by a larger one. A member with unlike atoms of an element gives the sort that its note names. Unless the quantity names an element, that atom can be of another element from one member to the next, as the one that binds comes first. Outside metals each face has its own zero, its vacuum level, so a change of binding energy between faces includes that of their potentials, and spectra wouldn't show it as it stands. Members can differ in their site and coverage, and their own records have the known errors."], "members": [{"member": "TaF5", "note": "4f7/2 of Ta in TaF5, bonded to 5 F, and to Rh of the surface; counted from free TaF5's Ta bonded to 5 F; its sort is unchecked against measurements", "r²SCAN": -4.75, "RPBE": -4.63, "PBEsol": -4.44}, {"member": "TaCl5", "note": "4f7/2 of Ta in TaCl5, bonded to 5 Cl, and to 3 Rh of the surface; counted from free TaCl5's Ta bonded to 5 Cl; its sort is unchecked against measurements", "r²SCAN": -4.36, "RPBE": -4.22, "PBEsol": -3.92}, {"member": "Ta(NMe2)5", "note": "4f7/2 of Ta in Ta(NMe2)5, bonded to 5 N, and to 2 Rh of the surface; counted from free Ta(NMe2)5's Ta bonded to 5 N; its sort is unchecked against measurements", "r²SCAN": 0.2, "RPBE": 0.12, "PBEsol": 0.43}], "agreement": {"margin": 0.1, "all methods": {"on_each_member's_sign": {"agree": 3, "disagree": 0}, "on_each_pair's_order": {"agree": 3, "disagree": 0}}, "RPBE against r²SCAN": {"on_each_member's_sign": {"agree": 3, "disagree": 0}, "on_each_pair's_order": {"agree": 3, "disagree": 0}, "mean_difference": 0.06, "mean_absolute_difference_as_percent_of_the_mean_size": 3.7, "mean_absolute_difference_in_changes_between_members_as_percent_of_their_mean_size": 4.4}, "PBEsol against r²SCAN": {"on_each_member's_sign": {"agree": 3, "disagree": 0}, "on_each_pair's_order": {"agree": 3, "disagree": 0}, "mean_difference": 0.327, "mean_absolute_difference_as_percent_of_the_mean_size": 10.5, "mean_absolute_difference_in_changes_between_members_as_percent_of_their_mean_size": 4.2}}}, {"quantity": "shift from the substrate's own line, of a surface atom that the species has changed, in eV", "methods_and_checks": ["Plane-wave PAW DFT in VASP 6.6.1, as the difference of total energies with and without a core hole, corrected on a surface for the hole's periodic images. Each functional takes the same structure, which r²SCAN+rVV10 in our DFT code relaxed, mostly from a learned potential's proposal. Each element's binding energies are tied to one measured line, so the functionals' agreement on their size shows little, and it's their changes between members that test them. The runs have a frozen core, and on our test molecules r²SCAN's 2p shifts of Al, Si, P and S were on average 6 to 7% larger than all-electron PySCF's, by up to 0.6 eV, and some metals' were off by as large a share or more. A small shift whose initial- and final-state parts nearly cancel can be off by a larger one. A member with unlike atoms of an element gives the sort that its note names. Unless the quantity names an element, that atom can be of another element from one member to the next, as the one that binds comes first. Outside metals each face has its own zero, its vacuum level, so a change of binding energy between faces includes that of their potentials, and spectra wouldn't show it as it stands. Members can differ in their site and coverage, and their own records have the known errors."], "members": [{"member": "TaF5", "note": "3d5/2 of surface Rh bonded to 9 Rh, and to F of the species; its sort is unchecked against measurements", "r²SCAN": -0.24, "RPBE": -0.27, "PBEsol": -0.25}, {"member": "TaCl5", "note": "3d5/2 of surface Rh bonded to 9 Rh, and to Cl and Ta of the species; its sort is unchecked against measurements", "r²SCAN": -0.19, "RPBE": -0.21, "PBEsol": -0.21}, {"member": "Ta(NMe2)5", "note": "3d5/2 of surface Rh bonded to 9 Rh, and to N of the species; its sort is unchecked against measurements", "r²SCAN": -0.15, "RPBE": -0.19, "PBEsol": -0.18}], "agreement": {"margin": 0.1, "all methods": {"on_each_member's_sign": {"agree": 3, "disagree": 0}, "on_each_pair's_order": {"agree": 0, "disagree": 0, "too_close_to_tell": 3}}, "RPBE against r²SCAN": {"on_each_member's_sign": {"agree": 3, "disagree": 0}, "on_each_pair's_order": {"agree": 0, "disagree": 0, "too_close_to_tell": 3}, "mean_difference": -0.03, "mean_absolute_difference_as_percent_of_the_mean_size": 15.5, "mean_absolute_difference_in_changes_between_members_as_percent_of_their_mean_size": null}, "PBEsol against r²SCAN": {"on_each_member's_sign": {"agree": 3, "disagree": 0}, "on_each_pair's_order": {"agree": 0, "disagree": 0, "too_close_to_tell": 3}, "mean_difference": -0.02, "mean_absolute_difference_as_percent_of_the_mean_size": 10.3, "mean_absolute_difference_in_changes_between_members_as_percent_of_their_mean_size": null}}}]}